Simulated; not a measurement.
{"material": "Al0.67Sc0.33N with La on 8.33% of the cation sites, as a (0001) film at -3% biaxial strain", "series": ["Wurtzites with 4 La on cation sites, in a cell of 48 formula units, as a film at -3% strain: the host changes", "Al0.67Sc0.33N with 4 X on cation sites, in a cell of 48 formula units, as a film at -3% strain: the element X changes", "Al0.67Sc0.33N with 4 La on cation sites, in a cell of 48 formula units, as a film: the strain changes", "Al0.67Sc0.33N with n La on cation sites, in a cell of 48 formula units, as a film at -3% strain: the number n changes"], "method": "Plane-wave PAW DFT in our DFT code, with static nuclei, in a neutral periodic cell of 48 formula units, Al28Sc16La4N48. Structures were searched with the learned potential PET-MAD, which also proposed the steps, and relaxed on r²SCAN+rVV10's forces at the k-point (¼, ¼, ¼). Values in r²SCAN, PBEsol and LDA are each relaxed again in that functional, on its own lattice, and HSE06's are single points on the r²SCAN+rVV10 structures. Energies, gaps and charges are taken on four k-points that include Γ, after a search for lower electronic states, which also tries spin in the main method, and in the others if the gap is narrow. A gap is between the last filled and the first empty level there, a defect's included. The smooth cutoff is centred at 570 eV, or 510 eV in HSE06. The film is a bulk cell with no surfaces, whose plane is held at this strain from the same composition's stress-free wurtzite phase (positive is tensile). Its height is free. The cations are in one fixed quasi-random arrangement. Coordinations are Hoppe's effective ones, with their weighted bond lengths. The layered structure is the wurtzite's own cell, relaxed with each column's mean buckling held at zero, so it needn't be a minimum. Two cells' levels are lined up by the mean electrostatic potential at their N atoms. There is no vibrational, surface or interface energy.", "known_errors": ["The checks against measurements give mean differences, for r²SCAN+rVV10 unless another method is named. Our marks were set beforehand. A value's is in brackets, and changes between compositions or stresses have to be within 50% of their size, with 80% going the right way.", "The lattice constant a, against AlScN and GaScN films: 0.8% off on 13 values (mark 1%); the changes are 31% off; 9 of 9 go the right way. This met our marks.", "The ratio c/a, against AlScN, AlBN, GaScN and ZnMgO films: 0.9% off on 20 values (mark 1.5%); the changes are 33% off; 12 of 12 go the right way. This met our marks.", "The HSE06 gap, against AlScN, AlBN, AlYN and ZnMgO films: 12% off on 13 values (mark 10%); the changes are 39% off; 7 of 8 go the right way. This missed our marks.", "The dopant's share past which rock salt is lower than wurtzite, against where it first appears in films: 33% off on 4 values (mark 25%). This missed our marks. It's 49% against 35 to 40% in AlScN, 37% against 58% in ZnMgO, and 19% against 30% in AlCrN.", "Other dopants weren't checked, nor the effects of vacancies or strain.", "VASP's r²SCAN+rVV10 differs by 1% on 7 energies (of 339 meV per formula unit on average).", "In undoped crystals, on 33 energies (of 350 meV per formula unit on average), the differences from the RPA are 3% for r²SCAN+rVV10, 5% for r²SCAN, 9% for PBEsol, 6% for LDA and 4% for HSE06.", "A doped cell's stress-free phases are searched twice, the second time harder. So a lower form may remain.", "Another quasi-random arrangement of the dopants changed 36 energies between phases by 5% on average, and 27 meV per formula unit at most."], "changes": {"from": "Al0.67Sc0.33N with La on 8.33% of the cation sites, as a (0001) film at 0% biaxial strain", "the wurtzite phase's gap, in eV": {"r²SCAN+rVV10": 0.0, "r²SCAN": 0.0, "PBEsol": 0.07, "LDA": 0.02, "HSE06": 0.01, "methods_agree_on_the_sign": "too close to tell"}, "the wurtzite phase's last filled and first empty levels, in eV": {"HSE06": [0.03, 0.04]}}, "phases": {"wurtzite": {"search": "PET-MAD relaxed 17 starts, of which 17 kept this phase, and r²SCAN+rVV10 refined 1.", "r²SCAN+rVV10": {"a_A": 3.229, "c_A": 5.261, "c_over_a": 1.629, "mean_u": 0.3824, "least_and_most_buckling_of_a_column_A": [0.31, 0.78], "volume_per_cation_site_A3": 23.76, "by_element": {"Al": {"coordination": 4.0, "bond_A": 1.897, "bader_charge_e": 2.49}, "Sc": {"coordination": 4.0, "bond_A": 2.072, "bader_charge_e": 1.86}, "La": {"coordination": 4.0, "bond_A": 2.316, "bader_charge_e": 1.78}, "N": {"coordination": 3.6, "bond_A": 1.948, "bader_charge_e": -2.22}}, "mean_stress_in_the_plane_GPa": -8.5}, "r²SCAN": {"a_A": 3.234, "c_A": 5.274}, "PBEsol": {"a_A": 3.233, "c_A": 5.248}, "LDA": {"a_A": 3.208, "c_A": 5.199}, "gap_eV": {"r²SCAN+rVV10": 2.98, "r²SCAN": 3.0, "PBEsol": 2.6, "LDA": 2.57, "HSE06": 3.82}}, "layered hexagonal (held flat)": {"not_found": "In r²SCAN+rVV10 it distorted past our own limit of 0.40 Å rms. It ended 0.41 Å rms from that lattice's sites. That end lies at +417.6 meV per formula unit from the wurtzite phase."}}, "r²SCAN+rVV10_structure_of_the_wurtzite_phase": {"cell_A": [[9.688, 0.0, 0.0], [0.0, 11.187, 0.0], [0.0, 0.0, 10.522]], "fractional_positions": {"Al": "0.9961 0.0101 0.9952; 0.1593 0.2376 0.0163; 0.9967 0.1538 0.2520; 0.9959 0.9969 0.4944; 0.1580 0.2431 0.4947; 0.9985 0.1439 0.7432; 0.1661 0.9321 0.2470; 0.9995 0.4960 0.5150; 0.9965 0.6704 0.7470; 0.1625 0.9192 0.7487; 0.3386 0.1702 0.2596; 0.5094 0.4087 0.2724; 0.5095 0.2428 0.4969; 0.3297 0.4933 0.0245; 0.4962 0.7663 0.9946; 0.5091 0.9244 0.2520; 0.5096 0.7550 0.4989; 0.4980 0.9139 0.7370; 0.8342 0.2389 0.0101; 0.6660 0.1634 0.2547; 0.6733 0.9955 0.4967; 0.8350 0.2332 0.4999; 0.6702 0.1493 0.7400; 0.8258 0.9289 0.2466; 0.6734 0.5046 0.5041; 0.8355 0.7540 0.5193; 0.6665 0.6847 0.7360; 0.8352 0.9220 0.7417", "Sc": "0.1679 0.4019 0.2416; 0.9940 0.5002 0.0217; 0.1654 0.7569 0.9694; 0.1780 0.7557 0.5263; 0.3209 0.9991 0.0125; 0.4919 0.2523 0.9953; 0.3351 0.9970 0.4729; 0.3332 0.1480 0.7377; 0.4983 0.4143 0.7192; 0.3420 0.6818 0.2240; 0.3334 0.5036 0.4745; 0.3572 0.6655 0.7624; 0.6613 0.0035 0.9903; 0.8324 0.4037 0.2673; 0.8284 0.7674 0.9792; 0.6632 0.6817 0.2655", "La": "0.1806 0.4031 0.7726; 0.0059 0.6985 0.2687; 0.8265 0.3961 0.7526; 0.6399 0.5174 0.0081", "N": "0.9956 0.9980 0.1826; 0.1649 0.2196 0.1946; 0.9970 0.1582 0.4323; 0.1498 0.4066 0.4480; 0.0017 0.9866 0.6768; 0.1522 0.2192 0.6717; 0.9985 0.1720 0.9346; 0.1707 0.4047 0.0078; 0.9960 0.5010 0.2136; 0.1859 0.7884 0.1611; 0.9981 0.6648 0.4888; 0.1471 0.9147 0.4243; 0.0049 0.5133 0.6939; 0.1686 0.7523 0.7300; 0.9902 0.6617 0.9301; 0.1501 0.9378 0.9243; 0.3410 0.0069 0.2220; 0.5041 0.2512 0.2030; 0.3352 0.1824 0.4399; 0.5184 0.4073 0.4542; 0.3288 0.9758 0.6733; 0.5154 0.2317 0.6765; 0.3158 0.1683 0.9392; 0.4545 0.4145 0.9151; 0.3559 0.4914 0.2061; 0.5097 0.7756 0.1711; 0.3474 0.6860 0.4277; 0.5228 0.9105 0.4303; 0.3376 0.5145 0.6639; 0.5093 0.7612 0.6746; 0.3490 0.6536 0.9702; 0.4818 0.9175 0.9193; 0.6638 0.0081 0.1928; 0.8334 0.2270 0.1914; 0.6694 0.1589 0.4364; 0.8341 0.4069 0.4751; 0.6643 0.9901 0.6832; 0.8363 0.2026 0.6735; 0.6736 0.1756 0.9225; 0.8303 0.4002 0.9812; 0.6614 0.5014 0.2316; 0.8132 0.7760 0.1749; 0.6775 0.6710 0.4615; 0.8356 0.9127 0.4362; 0.6572 0.5255 0.6861; 0.8357 0.7595 0.6988; 0.6471 0.7014 0.9122; 0.8422 0.9407 0.9200"}}, "run_times": ["one phase's search with PET-MAD, and its r²SCAN+rVV10 relaxations in our DFT code, 2 runs (96 atoms): 187 to 285 s each on 8 vCPUs (AMD EPYC).", "one phase's r²SCAN+rVV10 relaxations in our DFT code as a clamped film, with starts and steps from PET-MAD (96 atoms): 177 s on 8 vCPUs (Intel Xeon).", "one route's r²SCAN+rVV10 relaxations and elastic bands in our DFT code, with starts and steps from PET-MAD (96 atoms): 9,386 s on 8 vCPUs (Intel Xeon).", "r²SCAN+rVV10 single points in our DFT code, with a search for lower electronic states and Bader charges (96 atoms): 539 s on 8 vCPUs (AMD EPYC).", "the phases, bands and saddle relaxed again in r²SCAN, in our DFT code, with steps from PET-MAD (96 atoms): 1,340 s on 8 vCPUs (Intel Xeon).", "r²SCAN single points in our DFT code, with a search for lower electronic states (96 atoms): 341 s on 8 vCPUs (Intel Xeon).", "the phases, bands and saddle relaxed again in PBEsol, in our DFT code, with steps from PET-MAD (96 atoms): 973 s on 8 vCPUs (Intel Xeon).", "PBEsol single points in our DFT code, with a search for lower electronic states (96 atoms): 70 s on 8 vCPUs (Intel Xeon).", "the phases, bands and saddle relaxed again in LDA, in our DFT code, with steps from PET-MAD (96 atoms): 1,012 s on 8 vCPUs (AMD EPYC).", "LDA single points in our DFT code, with a search for lower electronic states (96 atoms): 62 s on 8 vCPUs (Intel Xeon).", "HSE06 single points in our DFT code, with a search for lower electronic states (96 atoms): 512 s on 16 vCPUs (AMD EPYC)."]}